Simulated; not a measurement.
{"formula": "HfPd5Si", "space_group": "P4/mmm", "property": "Raman spectrum", "method": {"name": "harmonic modes at Γ, from force constants by perturbation theory in r²SCAN", "program": "The DFT code, with our own scripts for the modes and their symmetries", "known_error": "In our tests on 8 metals, half of 23 measured Raman lines were met within 2.1%, but three were 13 to 15% off."}, "notes": ["The lines' areas aren't calculated.", "The k-points can move a metal's low modes far: in our tests a denser mesh raised one by half in one metal, and made a large imaginary one real in another.", "The values leave out spin–orbit coupling."], "caution": "Some of these results are doubtful; see the notes after them.", "structure": {"cell": {"a": 3.98, "c": 6.868}, "sites": [["Hf", "1a", 0, 0, 0], ["Pd", "1c", 0.5, 0.5, 0], ["Pd", "4i", 0, 0.5, 0.2904], ["Si", "1d", 0.5, 0.5, 0.5]], "relaxed_in": "r²SCAN", "starting_structure": "a calculated one from the Alexandria database"}, "values": {"lines_allowed_by_symmetry": 4, "strongest_line_cm-1": null, "strongest_line_percent_of_area": null, "strongest_line_efficiency_1e-9_per_cm_per_sr": null, "total_efficiency_1e-9_per_cm_per_sr": null, "lines": [{"frequency_cm-1": 106, "symmetry": "Eg", "kinetic_energy_and_motion": "Pd 100%"}, {"frequency_cm-1": 168, "symmetry": "B1g", "kinetic_energy_and_motion": "Pd 100%"}, {"frequency_cm-1": 181, "symmetry": "A1g", "kinetic_energy_and_motion": "Pd 100%"}, {"frequency_cm-1": 204, "symmetry": "Eg", "kinetic_energy_and_motion": "Pd 100%"}], "optical_modes_by_where_symmetry_allows_them": {"Raman": "A1g + B1g + 2Eg", "infrared": "3A2u + 4Eu", "neither Raman nor infrared": "B2u"}}, "ground_state": {"method": "r²SCAN", "program": "dft", "energy_above_hull_meV_per_atom": 0, "magnetic_order": "none"}, "notes_on_the_results": {"notes": ["In r²SCAN the crystal has no gap, so any laser would be in resonance.", "A separate calculation of its harmonic spectrum, by frozen waves, found no imaginary mode at its own wavevectors."]}, "run_times": {"this_property": ["r²SCAN DFPT Γ-point phonons with their ground state (7 atoms, 810 k-points): 13 min on 16 vCPUs (Intel Xeon)."]}}